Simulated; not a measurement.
{"formula": "LaHBrCl", "space_group": "R3m", "property": "electric field gradients and quadrupole couplings", "method": {"name": "r²SCAN+rVV10", "program": "dft", "known_error": "In our tests on 74 crystals, 83 quadrupole couplings of various elements lay typically 10% from the measured ones, and within 25% four times in five, though small ones can be far off."}, "notes": ["The gradients are for atoms at rest. Vzz is the tensor's principal value of largest size. A coupling is the size of eQVzz/h, for the isotope's tabulated quadrupole moment Q (Stone, IAEA, INDC(NDS)-0833, 2021).", "Our tests had no ²H.", "The remaining notes are on the crystal's structure and ground state.", "The gap of a halide in r²SCAN+rVV10 is typically 25 to 35% too narrow, by our tests."], "structure": {"cell": {"a": 4.068, "c": 20.093}, "sites": [["La", "3a", 0, 0, 0], ["H", "3a", 0, 0, 0.3344], ["Br", "3a", 0, 0, 0.7649], ["Cl", "3a", 0, 0, 0.5798]], "relaxed_in": "r²SCAN+rVV10", "starting_structure": "a calculated one from the Alexandria database"}, "values": {"sites": {"La": {"Vzz_1e21_V_per_m2": 10.5, "asymmetry": 0.0, "isotope": "139La", "quadrupole_coupling_size_MHz": 52.4, "highest_NQR_line_MHz": 11.2}, "H": {"Vzz_1e21_V_per_m2": -0.4, "asymmetry": 0.0, "isotope": "2H", "quadrupole_coupling_size_MHz": 0.028, "highest_NQR_line_MHz": 0.021}, "Br": {"Vzz_1e21_V_per_m2": 1.98, "asymmetry": 0.0, "isotope": "79Br", "quadrupole_coupling_size_MHz": 14.8, "highest_NQR_line_MHz": 7.39}, "Cl": {"Vzz_1e21_V_per_m2": -0.25, "asymmetry": 0.0, "Vzz_axis": "along c", "isotope": "35Cl", "quadrupole_coupling_size_MHz": 0.503, "highest_NQR_line_MHz": 0.251}}}, "ground_state": {"method": "r²SCAN+rVV10", "program": "dft", "energy_above_hull_meV_per_atom": 0, "magnetic_order": "none"}, "notes_on_the_results": {"notes": ["By Löwdin's projections, Cl's p orbital along the axis of Vzz holds 1.81 electrons, and the two across it 1.80 each on average. These counts move charge from anions to cations, so they compare only between sites with like neighbours, and to about 0.03 electron. In our tests an imbalance of under 0.2 electron followed the gradient poorly."]}, "run_times": {"this_property": ["r²SCAN+rVV10 single point with electric field gradients (4 atoms, 500 k-points): 11 s on 4 vCPUs (Intel Xeon).", "r²SCAN+rVV10 single point (4 atoms, 500 k-points): 17 s on 4 vCPUs (Intel Xeon).", "Together these used 1.9 vCPU-minutes."]}}